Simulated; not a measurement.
{"film": "amorphous In–Ga–Zn oxide (In:Ga:Zn = 4:1:1)", "defect": "an oxygen vacancy", "series": "Oxygen vacancies in amorphous In–Ga–Zn oxide (In:Ga:Zn = 4:1:1), from site to site", "method": "Plane-wave PAW DFT in our DFT code, at the one k-point (¼, ¼, ¼) and at the film's own fixed lattice. r²SCAN found the structures, with the middle of a smooth cutoff at 330 eV in the searches and then at 540 eV. HSE06, DD-PBE0 and HISS are single points at those structures, at 510 eV. DD-PBE0 has 1/ε∞ = 0.257 of exact exchange, by the film's calculated ε∞, and HISS is a double range-separated hybrid. An even number of electrons was relaxed without spin, and then tested for a lower magnetic state in r²SCAN, but in the hybrids only at saddles with a narrow gap. \"HSE06, relaxed\" is no single point, but has each structure converged again in HSE06. At each charge DFT relaxed starting structures about the site, and for a full shell that stayed there a learned potential proposed more. The lowest form at the site was taken, which needn't be the lowest in the cell. Where hops were searched, it then settled, step by step, into any lower minimum that it reaches with its electrons kept, either over less than 0.2 eV or, if that minimum is no hop away, by a way no higher than its lowest hop. Values are for the settled form unless they say otherwise. A vacancy lies at that O site of the perfect film which is left over when all O are matched to those by the least movement, so it can move while trapped electrons stay on some of the same metals. An ionised one often settles at another site, and its main level then includes that move. Annealing, which wasn't done, would let an ionised one find lower sites and the glass close up further about it, and so raise its levels. A formation energy has the Fermi level at the conduction edge, counts O from ½O₂ and H from ½H₂ at rest, and has Kumagai and Oba's correction for a charge's images. A level (q/q′) is the Fermi level at which those charges tie. Levels are counted from the same method's conduction edge in the perfect cell, with its atoms at rest, so a negative one is in the gap and a positive one in the band. That edge is at Γ, from a 2×2×2 mesh. Electrons that spread over more than a quarter of the atoms are the band's, and give no value. Atoms' shares and charges, lengths and harmonic wavenumbers are r²SCAN's. A free energy adds the ideal gas and three modes for each atom that comes or goes, and no other change in the film's vibrations or edges. To see whether the glass itself had relaxed, each full shell's form was undone, with any missing O put back in the best of up to 25 holes. A form one hop away wasn't, and may include such a gain. It's the end of one of the lowest few hops, and others may end lower. In, Ga and Zn count as bonded to O within 2.65, 2.35 and 2.5 Å, and to H within 2.45, 2.2 and 2.25. A bond to O is broken or made if it passes that by 0.15 Å on both sides. Coordinates are in Å from the O, the vacant site, the H or the middle of two H.", "film's_making": "The film is modelled by 7 cubic, periodic and stoichiometric cells of 174 atoms, with no surface and no hydrogen of their own. A learned potential cooled each from a melt, at 10 K/ps from 1,900 to 700 K, at no pressure. 1 more of this film's cells was dropped for beginning to crystallise. r²SCAN relaxed the cells to zero pressure, though a cube keeps a shear stress of about 1 GPa, and aged them: it put a vacancy (neutral, and +2) or a proton at each O, or a hydride beside each metal atom, relaxed, undid that and relaxed again, and kept any form that was over 0.04 eV lower with no O–O or metal–metal bond. A wider search can still find lower ones. A sputtered or ALD film isn't made so, and its structure may differ.", "known_errors": "At 34 sites r²SCAN's search was repeated with twice the effort and another seed. Of their 60 forms, 49 kept their energy within 0.05 eV. Seven came out lower, by up to 0.4 eV (about 30% of r²SCAN's gap), and four higher, by up to 0.75. Forms in five compositions were relaxed again in cells eight times as large, in r²SCAN at the lower cutoff and with no new search. Some bare vacancies then gave their electrons to the band, and fell by 0.4 to 1.5 eV (30% of r²SCAN's gap or more), so the small cell can hold forms that a film wouldn't. They were all three neutral ones whose filled level lay within 0.3 eV of the conduction edge, three of 13 from there to 0.7, and seven of nine at +1 within 0.6, but none of 13 deeper forms. With electrons kept at the defect, 39 levels moved by 0.05 eV (root mean square; 4% of that gap), and 81 formation energies by 0.06, but 20 others, in which more than five atoms move over 0.5 Å, by 0.18 (15%). At the same structures, 16 r²SCAN levels differed in VASP by 0.04 eV, and 40 formation energies by 0.07 (root mean squares; 3 and 5% of the gap). From each method's conduction edge, 29 levels lay on average 0.57 eV higher in r²SCAN than in the RPA with G₀W₀'s edge, and 0.40 higher in HSE06 (19 and 14% of G₀W₀'s gap). DD-PBE0's and HISS's differed from the RPA's by 2 and 5% of it (root mean squares), though their gaps are 17% wider. Where the ionised vacancy barely stays at its site, how far it settles depends on the search. ", "lab_check": "We found no measured thermodynamic level or formation energy of this defect in an amorphous film, so those and their trends with composition are unchecked. In crystalline ZnO, each method makes the vacancy deep, with no stable +1 charge, as is observed. Its filled level's depth there was 32% (1.0 eV) less than its absorption peak's energy in HSE06, which misses our bar of 0.8 eV, and 9 to 11% less in DD-PBE0 and HISS. With no bar set, 53 neutral vacancies' filled levels in amorphous InGaZnO₄ were compared with the mean optical depths of states in two sorts of transistor, which were put down to vacancies only by comparison with DFT. On average HSE06's were 17 and 31% too shallow, DD-PBE0's 36 and 13% too deep, and HISS's within 15%. HSE06's gap of amorphous InGaZnO₄ is 21% under measured ones, and DD-PBE0's and HISS's are 8 to 9% over.", "cell": {"atoms": "In48 Ga12 Zn12 O102", "side_Å": 13.23, "film's_density_g/cm³": 6.37}, "site": "cell 2, site 167 (In2Ga), an O that was chosen at random, apart from its cell's others", "that_O_in_the_perfect_film": {"its_metals_(and_how_many_O_each_has)": "Ga at 1.89 Å (5 O), In at 2.07 Å (5 O), In at 2.12 Å (6 O)", "Bader_charge_e": -1.28, "electron's_potential_energy_over_the_mean_at_O_eV": -0.02, "atoms_within_3.5_Å_xyz": "O 0.00 0.00 0.00; Ga -1.01 1.10 1.16; In 1.46 1.10 -0.97; In -1.43 -1.38 -0.73; O -2.60 0.27 0.39; O 1.00 -2.72 0.39; O 0.78 1.78 2.31; O 2.98 0.46 0.66; O -1.05 2.84 0.57; O 0.14 2.09 -2.44; In 2.59 -1.59 1.12; O -1.91 -2.32 1.28; O 2.44 -0.09 -2.39; O -2.34 -0.40 -2.46; O -0.22 -2.66 -2.22; O -1.66 0.91 2.91; O 1.66 -0.96 2.90"}, "cell's_gap_eV": {"r²SCAN": 1.15, "HSE06": 2.21, "DD-PBE0": 2.96, "HISS": 3.09, "HSE06, relaxed": 2.27}, "calculated_static_permittivity_in_the_correction": 14.0, "charges": [{"charge": "+2", "starting_structures": "31, of which 5 went to another place or bonding", "film's_change": {"furthest_move": "O by 1.84 Å", "move_over_0.5_Å": "6 O and 1 In", "bonds_broken": "4 In–O, 1 Ga–O and 1 Zn–O", "bonds_made": "4 In–O and 1 Zn–O"}, "atoms_within_3.5_Å_xyz": "O -0.22 0.42 -1.81; O -2.00 -0.14 0.57; In 1.60 0.97 -1.02; In -1.31 -1.30 -1.12; Ga -1.13 1.30 1.35; O 0.64 -2.37 0.25; O 0.63 1.71 2.18; O 2.77 0.44 0.67; O -1.01 2.85 0.42; In 2.49 -1.63 1.16; O 1.54 -0.98 2.91", "formation_energy_eV": {"r²SCAN": 2.5, "HSE06": 2.65, "DD-PBE0": 3.33, "HISS": 3.69, "HSE06, relaxed": 2.78}, "of_which_the_images'_correction_in_r²SCAN_eV": 0.33}, {"charge": "+1", "starting_structures": "6, of which 1 gave electrons to the conduction band", "trapped_electrons": {"of_the_highest_filled_level": "In with 5 O has 19% (and gains 0.31 e), In with 4 O has 16% (and gains 0.26 e)", "closest_of_those_metals": "In–In at 3.38 Å, against 3.81 in the perfect film"}, "film's_change": {"furthest_move": "O by 1.15 Å", "move_over_0.5_Å": "7 O and 2 Ga", "bonds_broken": "2 In–O, 1 Ga–O and 2 Zn–O", "bonds_made": "3 In–O, 1 Ga–O and 1 Zn–O"}, "trapped_electrons'_Kohn–Sham_level_eV": {"r²SCAN": -0.43, "HSE06": -0.89, "DD-PBE0": -1.59, "HISS": -1.4, "HSE06, relaxed": -0.93}, "formation_energy_eV": {"r²SCAN": 3.54, "HSE06": 3.65, "DD-PBE0": 4.02, "HISS": 4.52, "HSE06, relaxed": 3.7}, "of_which_the_images'_correction_in_r²SCAN_eV": 0.11}, {"charge": "0", "starting_structures": "28, of which 6 gave electrons to the conduction band", "trapped_electrons": {"of_the_highest_filled_level": "In with 5 O has 20% (and gains 0.59 e), In with 4 O has 17% (and gains 0.47 e)", "closest_of_those_metals": "In–In at 2.94 Å, against 3.81 in the perfect film"}, "film's_change": {"furthest_move": "O by 1.14 Å", "move_over_0.5_Å": "5 O, 2 Ga and 1 In", "bonds_broken": "1 In–O, 1 Ga–O and 2 Zn–O", "bonds_made": "3 In–O, 1 Ga–O and 1 Zn–O"}, "atoms_within_3.5_Å_xyz": "In -0.90 -1.08 -0.82; In 1.20 0.99 -0.96; O -2.35 -0.01 0.50; O 0.69 -2.50 0.32; O -0.81 2.65 0.35; Ga -1.96 1.63 1.26; O 2.76 0.43 0.69; In 2.50 -1.62 1.15; O 0.89 1.88 2.49; O 0.10 2.21 -2.50; O -2.43 -0.20 -2.34; O 2.51 0.00 -2.39; O 1.90 2.89 -0.50", "trapped_electrons'_Kohn–Sham_level_eV": {"r²SCAN": -0.48, "HSE06": -1.01, "DD-PBE0": -1.7, "HISS": -1.49, "HSE06, relaxed": -1.12}, "formation_energy_eV": {"r²SCAN": 3.4, "HSE06": 3.27, "DD-PBE0": 3.3, "HISS": 3.78, "HSE06, relaxed": 3.27}, "a_lower_form_one_hop_away": {"hop": "the vacancy moves", "barrier_in_r²SCAN_eV": 1.26, "formation_energy_eV": {"r²SCAN": 2.79, "HSE06": 2.59, "DD-PBE0": 2.62, "HISS": 3.04, "HSE06, relaxed": 2.6}}}], "level_(+2/0)_from_the_conduction_edge_eV": {"r²SCAN": 0.45, "HSE06": 0.31, "DD-PBE0": -0.02, "HISS": 0.04, "HSE06, relaxed": 0.25}, "that_level_with_the_lower_forms_one_hop_away_eV": {"r²SCAN": 0.14, "HSE06": -0.03, "DD-PBE0": -0.36, "HISS": -0.33, "HSE06, relaxed": -0.09}, "stable_charge_at_the_conduction_edge,_before_any_hop": {"r²SCAN": "+2", "HSE06": "+2", "DD-PBE0": "0", "HISS": "+2", "HSE06, relaxed": "+2"}, "those_methods_agree_on_it": false, "levels_with_every_charge_at_the_chosen_site_eV": {"(+2/+1)": {"r²SCAN": 1.04, "HSE06": 1.0, "DD-PBE0": 0.69, "HISS": 0.83, "HSE06, relaxed": 0.92}, "(+1/0)": {"r²SCAN": -0.14, "HSE06": -0.39, "DD-PBE0": -0.72, "HISS": -0.75, "HSE06, relaxed": -0.43}}, "correlation_energy_U_there,_the_second_electron's_level_less_the_first's_eV": {"r²SCAN": -1.17, "HSE06": -1.39, "DD-PBE0": -1.41, "HISS": -1.58, "HSE06, relaxed": -1.35}, "notes": ["At charge +1, in r²SCAN, the highest filled level lies over the conduction edge or within 0.6 eV of it, so in a larger cell the band may take its electrons.", "At charge 0, the film doesn't go back once the defect is undone, but in r²SCAN stays 0.34 eV over where it began.", "In HSE06, HISS and relaxed HSE06, the other charge is the stable one after that hop."], "note_on_the_runs": "A run of rough relaxations has up to four, with the time of all and the steps of the longest.", "run_times": ["rough r²SCAN relaxations of a search, in our DFT code, 33 runs (173 to 174 atoms): 57 to 799 s each on 8 vCPUs (AMD EPYC).", "relaxations with a learned potential, and not DFT, 2 runs (173 atoms): 7 to 8 s each on one shared H100.", "r²SCAN relaxation and single point, in our DFT code, 6 runs (173 to 174 atoms): 246 to 351 s each on 8 vCPUs (AMD EPYC).", "single points in HSE06, DD-PBE0, HISS, with the search for lower states, in our DFT code, 4 runs (173 to 174 atoms): 45 to 122 s each on one H200.", "HSE06 relaxation and single point, in our DFT code, 4 runs (173 to 174 atoms): 22 to 52 s each on one H200.", "rough r²SCAN relaxations of a search, in our DFT code, 4 runs (173 atoms): 191 to 335 s each on 4 vCPUs (AMD EPYC).", "the molecule O₂ in each method, in our DFT code (2 atoms): 58 s on one H200.", "r²SCAN force constants by finite differences, in our DFT code (174 atoms): 325 s on 8 vCPUs (AMD EPYC).", "single points in r²SCAN, HSE06, DD-PBE0, HISS, with the search for lower states, in our DFT code (174 atoms): 131 s on one H200.", "single points in HSE06, with the search for lower states, in our DFT code (174 atoms): 41 s on one H200."]}